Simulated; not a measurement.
{"formula": "AgIn2AsS2", "space_group": "I-4m2", "property": "point defect", "of": {"defect": "O on As's site"}, "method": {"name": "r²SCAN+rVV10 supercell at one k-point, searched from several starting structures in PBEsol, corrected for its size, and set against HSE06's band edges", "program": "VASP 6.6.1, with our DFT code for the band edges and the permittivity, and pydefect 0.10.1 for the correction"}, "notes": ["Charges from +1 to −1 were calculated, in a supercell of 54 atoms whose images lie 12.5 Å apart. There, at one mean-value k-point, away from Γ, VASP relaxed eight defect structures with PBEsol, and then, with r²SCAN+rVV10, the best at each charge that the defect held. A relaxation stops, often at its first step in the second functional, once it is predicted to gain under 4 meV more in the first or 8 meV in the second, and that gain is counted. One that runs out of steps may have up to 50 meV left. The size correction (after Kumagai and Oba) uses a static permittivity of 9.9 to 12.2 by axis, from our DFT code's perturbation theory with r²SCAN. That functional gives this crystal a direct gap of only 0.28 eV, so the permittivity is a rough one, from a coarse k-mesh that avoids the points of high symmetry.", "The remaining notes are on the crystal's structure and ground state.", "r²SCAN+rVV10 puts Cu's and Ag's filled d levels too high, so such a compound's gap is typically 0.6 to 1.1 eV too narrow, and can close."], "caution": "Some of these results are doubtful; see the notes after them.", "values": {"host_band_gap_eV": 0.8, "stable_charges": [1, -1], "further_charges_may_be_stable": true, "transition_levels": [{"charges": "+1/-1", "above_valence_band_eV": 0.72, "below_conduction_band_eV": 0.08}], "formation_energy_with_fermi_level_at_valence_band_top_eV": {"+1": 0.9, "0": 1.64, "-1": 2.33}, "formation_energy_with_fermi_level_in_mid_gap_eV": 1.3, "growth_for_these_energies": {"favours_the_defect": "most", "chemical_potentials_from_elements_at_0_K_eV": {"O": -2.7, "As": 0.0}, "in_equilibrium_with": ["the phases into which the crystal would decompose, in its place", "elemental As", "solid InAs from the Materials Project", "solid In₂O₃ from the Materials Project"]}}, "structure": {"cell": {"a": 4.153, "c": 17.762}, "sites": [["Ag", "2a", 0, 0, 0], ["In", "4e", 0, 0, 0.3378], ["As", "2c", 0, 0.5, 0.25], ["S", "4f", 0, 0.5, 0.5826]], "relaxed_in": "r²SCAN+rVV10", "starting_structure": "a calculated one, made by putting other elements into a structure from the Materials Project or the Crystallography Open Database and relaxing it with the learned potential PET-OMat"}, "ground_state": {"method": "r²SCAN+rVV10", "program": "our DFT code", "energy_above_hull_meV_per_atom": 54, "magnetic_order": "none"}, "notes_on_the_results": {"notes": ["Aligned by the mean electrostatic potential, HSE06's valence-band top lies 0.35 eV below r²SCAN+rVV10's, and its conduction-band bottom 0.21 eV above r²SCAN+rVV10's, whose gap is 0.23 eV with the supercell's settings. Unless it is said below, a deep level stays put while those edges move, so its depth changes by that edge's shift.", "The level (+1/−1) takes more than one electron at once, but there the charge 0 lies 0.02 eV higher, so near that a negative U isn't shown.", "At a charge of +1, it has 4 In at 2.31 to 2.34 Å, where As had 4 In at 2.60 Å. At a charge of −1, it has 4 In at 2.11 to 2.73 Å, where As had 4 In at 2.60 Å, and lies 0.6 Å off the site.", "These energies put the crystal 54 meV per atom above its competing phases of other formulas, so it is taken as level with them, which narrows the chemical potentials' range or fixes them.", "O₂ is taken as no richer than at 1000 K and 1 bar, and all else is at 0 K. No growth is in equilibrium with so unstable a crystal. Its own atoms' chemical potentials are on average 0.05 eV higher than those that are used, and one element's may be many times that, which would shift the formation energies, but not the levels.", "The level (+1/−1) lies so near the conduction-band bottom that the charge −1 may not be stable. Only the nearest neighbours are listed, so longer bonds may be left out."], "on_the_method": {"known_error": "Twenty donors' levels were 0.15 eV from measured ones on average, but the seven deeper than 0.1 eV were 0.4 off and the worst 1.4; formation energies were 0.5 eV off for Schottky and Frenkel pairs, nearly all in halides, and a like calculation of neutral oxygen vacancies was 0.8 eV off."}}, "run_times": {"this_property": ["Our DFT code, r²SCAN single point, 2 runs (6 atoms): 6 s (64 k-points) and 10 s (243 k-points) on 4 vCPUs (Intel Xeon).", "Our DFT code, r²SCAN single point with band energies, 3 runs (6 atoms, 144 k-points): from 9 s (bands at 3 k-points) to 32 s (bands at 87 k-points) on 4 vCPUs, summing to 57 s.", "Our DFT code, HSE06 single point, 2 runs (6 atoms, 147 k-points): 35 to 60 s each on 16 vCPUs (AMD EPYC).", "Our DFT code, HSE06 single point with band energies (6 atoms, 147 k-points, bands at 3 k-points): 84 s on 16 vCPUs (AMD EPYC).", "Our DFT code, r²SCAN single point with band energies (6 atoms, 147 k-points, bands at 4 k-points): 7 s on 4 vCPUs (AMD EPYC).", "Our DFT code, r²SCAN DFPT permittivity and Born charges with their ground state (6 atoms, 64 k-points): 3.4 min on 4 vCPUs (AMD EPYC).", "Our DFT code, r²SCAN DFPT Γ-point phonons with their ground state (6 atoms, 64 k-points): 12 min on 4 vCPUs (AMD EPYC).", "pydefect, finite-size charge corrections, 7 runs: 2 to 3 s each on 4 vCPUs (AMD EPYC), summing to 19 s.", "Its runs, timed or not, include those on the perfect crystal, and any on an element, but not those behind its hull of competing phases."]}}